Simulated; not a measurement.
{"formula": "V5O4(BO3)2", "space_group": "P2_12_12", "property": "electric field gradients and quadrupole couplings", "method": {"name": "r²SCAN+U (U = 1 eV on V)", "program": "dft", "known_error": "In our tests on 74 crystals, none a known magnet or with a U, 83 quadrupole couplings lay typically 10% from the measured ones, but small ones can be far off, and in four salts with nearly degenerate d orbitals Fe's Mössbauer splittings were mostly 1.6 to 3 times too large."}, "notes": ["The gradients are for atoms at rest. Vzz is the tensor's principal value of largest size. A coupling is the size of eQVzz/h, for the isotope's tabulated quadrupole moment Q (Stone, IAEA, INDC(NDS)-0833, 2021). A site's number counts its element's sites in the structure's order.", "The gradients are those of the magnetic state, whose order, uneven filling of the orbitals or slight distortion can give a site a gradient or an asymmetry that the structure's symmetry forbids. Where it makes a site's atoms differ, the largest is given. An NQR line leaves out the hyperfine field of that order, which would split it.", "The remaining notes are on the crystal's structure and ground state.", "In our tests on oxides, the gap in r²SCAN with a U missed measured ones by 0.5 eV on average, and was about as often too wide as too narrow.", "r²SCAN+U can choose the wrong magnetic order, or give one to a crystal that really has none.", "With a U, an order of the d orbitals can distort a crystal far more than it really does."], "caution": "Some of these results are doubtful; see the notes after them.", "values": {"sites": {"V1": {"Vzz_1e21_V_per_m2": -3.74, "asymmetry": 0.09, "isotope": "51V", "quadrupole_coupling_size_MHz": 4.7, "highest_NQR_line_MHz": 1.01}, "V2": {"Vzz_1e21_V_per_m2": 7.86, "asymmetry": 0.21, "isotope": "51V", "quadrupole_coupling_size_MHz": 9.88, "highest_NQR_line_MHz": 2.11}, "V3": {"Vzz_1e21_V_per_m2": 5.74, "asymmetry": 0.7, "isotope": "51V", "quadrupole_coupling_size_MHz": 7.21, "highest_NQR_line_MHz": 1.46}, "B": {"Vzz_1e21_V_per_m2": 2.86, "asymmetry": 0.1, "Vzz_axis": "along c", "isotope": "11B", "quadrupole_coupling_size_MHz": 2.81, "highest_NQR_line_MHz": 1.41}, "O1": {"Vzz_1e21_V_per_m2": -1.57, "asymmetry": 0.95, "isotope": "17O", "quadrupole_coupling_size_MHz": 0.972, "highest_NQR_line_MHz": 0.259}, "O2": {"Vzz_1e21_V_per_m2": -2.11, "asymmetry": 0.36, "isotope": "17O", "quadrupole_coupling_size_MHz": 1.31, "highest_NQR_line_MHz": 0.383}, "O3": {"Vzz_1e21_V_per_m2": 5.82, "asymmetry": 0.92, "isotope": "17O", "quadrupole_coupling_size_MHz": 3.6, "highest_NQR_line_MHz": 0.966}, "O4": {"Vzz_1e21_V_per_m2": -8.52, "asymmetry": 0.43, "isotope": "17O", "quadrupole_coupling_size_MHz": 5.27, "highest_NQR_line_MHz": 1.53}, "O5": {"Vzz_1e21_V_per_m2": 5.36, "asymmetry": 0.94, "isotope": "17O", "quadrupole_coupling_size_MHz": 3.32, "highest_NQR_line_MHz": 0.886}}}, "structure": {"cell": {"a": 9.298, "b": 12.236, "c": 3.042}, "sites": [["V", "2a", 0, 0, 0.0226], ["V", "4c", 0.0137, 0.2906, 0.0159], ["V", "4c", 0.2455, 0.6109, 0.5047], ["B", "4c", 0.2159, 0.8569, 0.514], ["O", "4c", 0.1092, 0.1482, 0.9817], ["O", "4c", 0.1215, 0.589, 0.0092], ["O", "4c", 0.1317, 0.7633, 0.5172], ["O", "4c", 0.1377, 0.3455, 0.4938], ["O", "4c", 0.1527, 0.9577, 0.5175]], "relaxed_in": "r²SCAN+U (U = 1 eV on V)", "starting_structure": "a calculated one from the Materials Project"}, "ground_state": {"method": "r²SCAN+U", "program": "dft", "energy_above_hull_meV_per_atom": 39, "magnetic_order": "antiferromagnetic"}, "notes_on_the_results": {"notes": ["Among the atoms of B, Vzz lies along 2 different directions.", "By Löwdin's projections, B's p orbital along the axis of Vzz holds 0.51 electrons, and the two across it 0.64 each on average. These counts move charge from anions to cations, so they compare only between sites with like neighbours, and to about 0.03 electron. In our tests an imbalance of under 0.2 electron followed the gradient poorly.", "Where the asymmetry is near 1, Vzz's sign and axis say little.", "The remaining notes are on the crystal's structure and ground state.", "The crystal's relaxation began in space group Pbam with 34 atoms in the primitive cell, and didn't keep that symmetry.", "Against the structure on which the magnetic orders were first compared, the lowest one's relaxation shifts atoms by up to 0.08 Å.", "The electrons with a U may settle in several states, and this is the lowest that a search found in this cell."]}, "run_times": {"this_property": ["r²SCAN+U single point with electric field gradients (68 atoms, 80 k-points, spin-polarised): 6.1 min on 16 vCPUs (AMD EPYC).", "r²SCAN+U single point (68 atoms, 80 k-points, spin-polarised): 6.5 min on 16 vCPUs (AMD EPYC).", "Together these used 3.4 vCPU-hours."]}}